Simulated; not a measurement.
{"formula": "Tl3CdNi2F9", "space_group": "P-3m1", "property": "magnetic ordering temperature, exchange couplings and magnons", "method": {"name": "r²SCAN+U (U = 2.4 eV on Ni) fit to collinear orders' energies, with a classical Monte Carlo", "program": "The DFT code and UppASD 6.0.2", "known_error": "On oxides and fluorides with a U it was mostly too low, and came within a quarter of the measured ordering temperature for 7 of 9 in our first test but only 1 of 11 in a second, where it gave 0.1 to 2 times the measured one, and it was far too high for a ferromagnetic iodide."}, "notes": ["The couplings are from the energies of collinear orders, with the relaxed crystal held. 12 runs were made, in cells of up to 30 atoms. The k-meshes have 24 to 64 points.", "The magnons are from linear spin-wave theory without anisotropy.", "The Curie–Weiss temperature is much rougher than an ordering temperature, and can have the wrong sign where couplings compete.", "A coupling's neighbours are the number of such pairs that an atom of its first site has, on average.", "With the same couplings, quantum spins S would have mean-field and Curie–Weiss temperatures (S + 1)/S times as large as these classical ones.", "With a U the couplings and magnons may still be too strong. Classical spins order too low, which can hide that in the temperature.", "The values leave out spin–orbit coupling.", "The remaining notes are on the crystal's structure and ground state.", "In our tests on five chlorides and bromides, the gap in r²SCAN with a U was up to 1.5 eV too narrow. We have tested no fluoride, whose gap may be several eV too narrow.", "r²SCAN+U can choose the wrong magnetic order, or give one to a crystal that really has none."], "structure": {"cell": {"a": 5.909, "c": 7.281}, "sites": [["Tl", "1a", 0, 0, 0], ["Tl", "2d", "1/3", "2/3", 0.3276], ["Cd", "1b", 0, 0, 0.5], ["Ni", "2d", "1/3", "2/3", 0.8439], ["F", "3e", 0.5, 0, 0], ["F", "6i", 0.1747, 0.8253, 0.6815]], "relaxed_in": "r²SCAN+U (U = 2.4 eV on Ni)", "starting_structure": "a calculated one from the Alexandria database"}, "values": {"neel_temperature_K": 56, "mean_field_temperature_K": 108, "curie_weiss_temperature_K": -123, "model_keeps_the_order": true, "magnon_bandwidth_meV": 27, "fastest_magnon_speed_km_per_s": 9.8, "slowest_magnon_speed_km_per_s": 6.8, "mean_spins_with_what_they_induce_μB": {"Ni": 2.0}, "chief_couplings": [{"pair": "Ni–Ni", "distance_Å": 4.1, "neighbours": 3, "spins": "opposed", "J_meV": -9.5}, {"pair": "Ni–Ni", "distance_Å": 5.91, "neighbours": 6, "spins": "parallel", "J_meV": -0.31}, {"pair": "Ni–Ni", "distance_Å": 6.06, "neighbours": 3, "spins": "opposed", "J_meV": -0.44}]}, "ground_state": {"method": "r²SCAN+U", "program": "dft", "energy_above_hull_meV_per_atom": 0, "magnetic_order": "antiferromagnetic"}, "notes_on_the_results": {"notes": ["They are fitted to E = −Σ J e·e over pairs of unit vectors, so a positive J favours parallel spins. There are 5 couplings, out to 7.3 Å, which take in those of longer bonds. Of the couplings, 2 are too small to tell from none, and taken as none. The fit misses the energies by 0.05 meV per spin, where those energies span 30 meV per spin.", "All of one atom's couplings add up to: Ni +28.0 meV. In such a sum each counts as positive where it favours this order. In the model, parallel spins lie 30 meV per spin above this order, with the structure held.", "In the model this order is stable against every small turn, so no spiral, canting or other order lies lower."]}, "run_times": {"this_property": ["r²SCAN+U single point, 5 runs (spin-polarised): from 11 s to 19 s (both of those: 15 atoms, 4×4×4 k-mesh) on 4 vCPUs, summing to 72 s.", "r²SCAN+U single point, 7 runs (30 atoms, 24 k-points, spin-polarised): 9 to 23 s each on 16 vCPUs (Intel Xeon), summing to 1.7 min.", "UppASD, classical Heisenberg Monte Carlo temperature scan with the model's ground state and spin waves (2 spins and 12 couplings per cell, supercells of some thousands of spins): 15 s on 16 vCPUs (Intel Xeon).", "Together these used 37 vCPU-minutes."]}}